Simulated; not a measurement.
{"formula": "TiFe2Ir", "space_group": "P4/mmm", "property": "electric field gradients and quadrupole couplings", "method": {"name": "r²SCAN", "program": "dft", "known_error": "These runs use the DFT code's usual PAW data, as the ground state did."}, "notes": ["The gradients are for atoms at rest. Vzz is the tensor's principal value of largest size. A coupling is the size of eQVzz/h, for the isotope's tabulated quadrupole moment Q (Stone, IAEA, INDC(NDS)-0833, 2021).", "Spin–orbit coupling is left out, which can move the gradients at and beside Ir. In our tests it moved some heavy elements' by next to nothing, and Bi's in Bi₂Se₃ by over half.", "The gradients are those of the magnetic state, whose order, uneven filling of the orbitals or slight distortion can give a site a gradient or an asymmetry that the structure's symmetry forbids. Where it makes a site's atoms differ, the largest is given. An NQR line leaves out the hyperfine field of that order, which would split it.", "The remaining notes are on the crystal's structure and ground state.", "r²SCAN puts the magnetic metals Cr, Fe and Co too low in energy beside many of their compounds, so one that has been made can seem unstable, most of all where that element is among its competing phases.", "r²SCAN can give a metal moments that are too large, or that the real one lacks, and can choose the wrong order."], "caution": "Some of these results are doubtful; see the notes after them.", "structure": {"cell": {"a": 3.625, "c": 4.094}, "sites": [["Ti", "1a", 0, 0, 0], ["Fe", "2e", 0, 0.5, 0.5], ["Ir", "1c", 0.5, 0.5, 0]], "relaxed_in": "r²SCAN", "starting_structure": "a calculated one from the Alexandria database"}, "values": {"sites": {"Ti": {"Vzz_1e21_V_per_m2": 1.48, "asymmetry": 0.0, "isotope": "49Ti", "quadrupole_coupling_size_MHz": 8.83, "highest_NQR_line_MHz": 1.89}, "Fe": {"Vzz_1e21_V_per_m2": 1.06, "asymmetry": 0.14}, "Ir": {"Vzz_1e21_V_per_m2": -17.8, "asymmetry": 0.0, "Vzz_axis": "along c", "isotope": "191Ir", "quadrupole_coupling_size_MHz": 351, "highest_NQR_line_MHz": 176}}}, "ground_state": {"method": "r²SCAN", "program": "dft", "energy_above_hull_meV_per_atom": 106, "magnetic_order": "ferrimagnetic"}, "notes_on_the_results": {"notes": ["By Löwdin's projections in the DFT code, Ir's d orbitals hold 8.10 electrons, and dxy + dx²−y² − (dxz + dyz)/2 − dz² is +0.03, with z along the axis of Vzz. These counts move charge from anions to cations, so they compare only between sites with like neighbours, and to about 0.03 electron. A positive imbalance makes Vzz more positive, but uneven p orbitals, which aren't counted, often outweigh it.", "The gradient at Ir is less sure than the known error says.", "At Ti and Fe, a coarser mesh of k-points may change the gradient by up to a quarter, or by 0.04 × 10²¹ V/m² where it is small."]}, "run_times": {"this_property": ["r²SCAN single point with electric field gradients (4 atoms, 18,392 k-points, spin-polarised): 93 s on 16 vCPUs (Intel Xeon).", "r²SCAN single point with electric field gradients on a coarser k-mesh as a check (4 atoms, 7,220 k-points, spin-polarised): 1.9 min on 4 vCPUs (Intel Xeon).", "r²SCAN single point (4 atoms, 3,718 k-points, spin-polarised): 87 s on 4 vCPUs (Intel Xeon).", "Together these used 38 vCPU-minutes."]}}